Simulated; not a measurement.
{"formula": "Ca2N", "space_group": "R-3m", "property": "the elastic constants, and the bulk, shear and Young's moduli", "method": {"name": "small strains, starting from the crystal as relaxed in r²SCAN", "program": "VASP 6.6.1", "run_in": "r²SCAN", "as_run": ["VASP strained the relaxed crystal, in r²SCAN."], "by_quantity": ["bulk modulus: r²SCAN, Hill's mean"], "in_general": "The cell is strained slightly along each independent direction, its atoms are relaxed, and the elastic constants are read from the stresses, in the ground state's own method and magnetic order. The moduli are Hill's means for a dense polycrystal at 0 K. They say how a perfect crystal gives at first, and nothing of when it yields or breaks. Our DFT code, VASP or ABINIT gives the forces and stresses, and our own scripts fit the constants to them. Outside our DFT code they also relax the atoms, and they correct VASP's stress for its cutoff."}, "notes": ["VASP strained the relaxed crystal, in r²SCAN."], "caution": "Some of these results are doubtful; see the notes after them.", "values": {"bulk_modulus_in_GPa": 37, "shear_modulus_in_GPa": 16, "Young's_modulus_in_GPa": 42}, "structure": {"cell": {"a": 3.589, "c": 19.301}, "sites": [["Ca", "6c", 0, 0, 0.2689], ["N", "3a", 0, 0, 0]], "relaxed_in": "r²SCAN", "starting_structure": "a measured one from the Crystallography Open Database"}, "notes_on_the_results": {"notes": ["Elastic constants in GPa (atoms relaxed under strains of about 2%, x along a and y in the plane of a and b): C₁₁ = 107, C₁₂ = 29.2, C₁₃ = 5.4, C₃₃ = 58.1, C₄₄ = 3.4, C₁₄ = −1.2.", "A polycrystal, by Hill's mean: bulk modulus 36.6 GPa, shear modulus 16.0 GPa, Young's modulus 41.9 GPa, Poisson's ratio 0.31. The crystal is so anisotropic that the mean is only a rough guide, since Reuss's and Voigt's bounds put the shear modulus between 7.3 and 24.6 GPa."]}, "run_times": {"this_calculation": ["The learned potential PET-OMat, finite-difference Hessian to precondition DFT's relaxation, 4 runs (3 atoms): 9 to 10 s each on 4 vCPUs (AMD EPYC), summing to 39 s.", "VASP, r²SCAN relaxation in a fixed cell for the elastic constants, 4 runs (3 atoms, 21×21×21 k-mesh): from 27 min (3 steps) to 53 min (4 steps) on 32 vCPUs, summing to 2.6 h.", "Together these used 84 vCPU-hours."]}}